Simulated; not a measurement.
{"formula": "Ca6AuN3", "space_group": "P2_1/m", "property": "plasma frequency and Fermi velocity", "method": {"name": "r²SCAN", "program": "The DFT code and BoltzTraP2 26.3.1", "known_error": "In our tests on 28 metals, its plasma frequencies missed the measured ones by 13% in the median and were mostly too high, most of all in the magnets Fe and FeSn, at 1.7 and 2.6 times the measured."}, "notes": ["BoltzTraP2 interpolated the bands from 374 irreducible k-points. The sums over the Fermi surface are at 300 K, without spin–orbit coupling. The plasma frequency is Drude's, unscreened. All electrons are taken to have one mean free path λ, which isn't calculated. Correlations that make electrons heavier are left out."], "structure": {"cell": {"a": 9.911, "b": 3.612, "c": 11.884, "beta": 103.09}, "sites": [["Ca", "2e", 0.0226, 0.25, 0.1112], ["Ca", "2e", 0.1578, 0.25, 0.7517], ["Ca", "2e", 0.2764, 0.25, 0.3275], ["Ca", "2e", 0.4338, 0.25, 0.5925], ["Ca", "2e", 0.6936, 0.25, 0.9859], ["Ca", "2e", 0.8885, 0.25, 0.5318], ["Au", "2e", 0.5428, 0.25, 0.1925], ["N", "2e", 0.1328, 0.25, 0.9453], ["N", "2e", 0.6562, 0.25, 0.5448], ["N", "2e", 1.0031, 0.25, 0.3493]], "relaxed_in": "r²SCAN", "starting_structure": "a calculated one from the Alexandria database"}, "values": {"plasma_frequency_eV": 1.67, "rms_fermi_velocity_1e5_m_per_s": 2.62, "resistivity_times_mean_free_path_1e-16_ohm_m2": 50.9, "lowest_plasma_frequency_eV": 0.32, "highest_plasma_frequency_eV": 2.75, "resistivity_times_mean_free_path_along_best_axis_1e-16_ohm_m2": 19.4, "resistivity_times_mean_free_path_along_worst_axis_1e-16_ohm_m2": 935}, "ground_state": {"method": "r²SCAN", "program": "dft", "energy_above_hull_meV_per_atom": 94, "magnetic_order": "none"}, "notes_on_the_results": {"notes": ["The plasma frequency is 2.75 eV along b, 0.84 at 3° from c and 0.32 at 3° from the normal to the bc plane, with a root mean square of 1.67. On their own k-mesh, these sums have 0.32 states per eV and atom at the Fermi level.", "The resistivity times λ is 19.4 × 10⁻¹⁶ Ω m² along b, 159 at 2° from c and 935 at 2° from the normal to the bc plane, with a harmonic mean of 50.9."]}, "run_times": {"this_property": ["r²SCAN single point with band energies, 5 runs (20 atoms, 108 k-points): from 14 s (bands at 55 k-points) to 73 s (bands at 320 k-points) on 16 vCPUs, summing to 3.0 min.", "BoltzTraP2, band interpolation and Boltzmann transport, 3 runs (20 atoms): from 2 s (5 bands, 55 irreducible k-points) to 2 s (5 bands, 374 irreducible k-points) on 4 vCPUs (AMD EPYC), summing to 6 s.", "Together these used 48 vCPU-minutes."]}}